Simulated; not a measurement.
{"material": "amorphous Si₄₀Al₂₅Ge₂₂B₁₃ oxide", "nominal_atomic_percent": {"Al": 8.9, "B": 4.63, "Ge": 7.83, "O": 64.41, "Si": 14.23}, "how_its_cells_were_made": "The learned potential PET-MAD-S 1.6 cooled 6 melts of about 102 atoms (starting temperature 4100 to 4400 K) at 110 to 120 K/ps, with its pressure corrected to DFT's, to 45% of their starting temperature, and then to 300 K in a few ps. VASP, in r²SCAN+rVV10 without spin, then relaxed each glass's atoms and volume at 0 K. Springs kept the hot anions from pairing. So fast a quench leaves more disorder than a real glass has, and the composition may really crystallise or unmix.", "caution": "Some of these results are doubtful; see the notes after them.", "cell": "Number 4 of 6. One cell's values scatter about the glass's.", "atoms_in_the_cell": {"Al": 10, "B": 4, "Ge": 8, "O": 67, "Si": 15}, "structure": {"method": "A learned potential's quench, last relaxed in r²SCAN+rVV10 by our DFT code.", "cubic_cell_side_angstrom": 11.308, "positions_angstrom": {"Al": [[10.66, 9.69, 9.32], [0.0, 6.61, 10.07], [7.67, 10.38, 8.26], [0.56, 1.68, 2.26], [6.01, 7.12, 3.38], [4.52, 9.05, 7.2], [3.96, 3.77, 8.37], [9.49, 8.41, 6.74], [2.07, 6.08, 4.23], [2.03, 11.29, 7.66]], "B": [[7.42, 1.91, 4.31], [5.22, 2.35, 10.62], [8.59, 7.16, 3.5], [6.76, 11.07, 3.5]], "Ge": [[1.18, 8.71, 7.64], [2.27, 8.86, 0.67], [3.04, 2.81, 0.92], [9.5, 6.01, 1.16], [4.87, 2.61, 5.48], [4.39, 4.55, 2.94], [2.92, 6.86, 9.45], [3.63, 11.27, 10.39]], "O": [[3.26, 0.5, 8.81], [5.04, 10.25, 10.64], [0.06, 2.98, 5.43], [7.79, 9.29, 0.2], [2.78, 7.4, 11.11], [8.33, 0.59, 0.71], [4.41, 3.79, 1.29], [11.01, 6.15, 0.4], [10.68, 5.17, 6.62], [4.84, 3.26, 9.76], [1.79, 3.34, 11.15], [6.61, 2.33, 5.26], [9.45, 4.37, 4.35], [8.98, 9.51, 5.46], [2.31, 10.36, 11.04], [7.8, 0.43, 4.3], [5.5, 0.09, 3.77], [7.6, 7.3, 4.26], [9.55, 7.02, 2.68], [10.48, 10.41, 10.84], [2.95, 5.47, 2.86], [0.6, 10.39, 8.28], [0.44, 0.13, 1.67], [9.2, 9.39, 8.31], [3.21, 10.25, 4.29], [6.14, 9.37, 8.36], [4.81, 8.17, 3.92], [3.89, 5.64, 8.42], [2.18, 7.15, 7.78], [0.6, 8.82, 1.12], [4.07, 1.53, 11.26], [0.52, 5.35, 4.24], [10.08, 6.29, 8.98], [6.06, 7.71, 10.53], [4.75, 3.56, 6.88], [8.33, 6.69, 0.07], [10.28, 2.01, 7.73], [1.22, 1.04, 6.61], [3.99, 1.11, 5.68], [2.27, 3.41, 8.54], [7.85, 0.09, 6.88], [4.58, 7.43, 6.59], [3.33, 9.0, 1.99], [4.25, 3.14, 3.96], [6.43, 1.99, 11.01], [8.7, 6.85, 6.89], [8.9, 2.33, 10.01], [5.8, 5.4, 3.36], [2.86, 5.52, 5.74], [11.08, 3.68, 9.56], [5.18, 10.16, 6.08], [1.51, 5.62, 9.77], [11.23, 8.26, 6.59], [10.09, 0.69, 5.5], [7.13, 10.33, 2.47], [2.19, 2.15, 2.23], [4.02, 8.36, 9.04], [2.69, 9.65, 7.16], [8.92, 4.48, 1.72], [0.5, 8.23, 9.43], [2.16, 7.82, 4.16], [8.84, 4.23, 8.14], [7.54, 0.1, 9.59], [10.53, 2.62, 2.62], [7.96, 2.56, 3.27], [6.57, 7.56, 1.81], [9.65, 9.93, 1.95]], "Si": [[3.34, 8.75, 3.62], [3.46, 6.38, 6.9], [9.26, 3.52, 2.99], [7.84, 1.26, 10.61], [10.88, 4.51, 5.17], [7.18, 7.78, 0.39], [10.99, 10.18, 1.05], [8.25, 10.39, 1.29], [1.34, 3.94, 9.7], [11.1, 1.68, 6.35], [9.74, 3.06, 8.83], [5.4, 8.93, 9.75], [9.5, 5.67, 7.63], [4.44, 11.02, 4.98], [8.76, 11.08, 5.62]]}}, "density": {"method": "The volume that VASP's r²SCAN+rVV10 gave after the learned potential's quench.", "known_error": "It was 4% from the measured density (root mean square) in 45 oxide glasses and dense films.", "g_per_cm3": 2.74}, "thermal_conductivity": {"method": "Calculated by the harmonic theory of Allen and Feldman, in r²SCAN+rVV10 without spin, by our plane-wave PAW DFT code. That relaxed the cell's atoms again at its volume, to 0.003 eV/Å, and found its force constants by perturbation theory, at 500 eV and Γ. They were interpolated to 4×4×4 wavevectors, with the long-ranged forces of the Born charges. A mode's diffusivity sums its couplings to the others by the heat flux, and we gave that sum's delta function a Gaussian's standard deviation of 1.4 meV, which is four spacings of the lower half of the modes. The modes have Bose–Einstein statistics, and the structure is frozen at every temperature. Anharmonicity, the long free paths of sound waves, any electrons' heat and a film's interfaces are left out.", "known_error": "It usually reads low, and it failed its check on films. For about 55 bulk oxide glasses at room temperature, it gave a median 0.8 of the measured value, and 0.65 to 1.1 for eight in ten. About a quarter of those were measured as diffusivities, which we multiplied by our own heat capacities. For 19 oxide and nitride films the median was 0.8 too, but that range was 0.5 to 1.6, and it predicted the changes between one laboratory's films no better than assuming none. In–Zn and In–Ga–Zn oxides read 0.45 to 0.75, and no oxide of Hf or Zr could be checked. Other temperatures are nearly unchecked, and the cold values can be much lower still, as Si₃N₄'s was at 100 K.", "at_300_k_w_per_m_k": 0.77, "along_x_y_and_z_at_300_k_w_per_m_k": [0.741, 0.873, 0.695], "by_temperature_w_per_m_k": {"100 K": 0.414, "150 K": 0.555, "200 K": 0.651, "250 K": 0.719, "300 K": 0.77, "400 K": 0.837, "500 K": 0.878, "600 K": 0.905}}, "dielectric_response": {"method": "Perturbation theory in r²SCAN+rVV10 by our DFT code, on a shifted 2×2×2 mesh, with the ions' part from the harmonic modes at Γ. One soft mode can dominate that part in a cell.", "known_error": "These weren't themselves checked against measurements. In 356 oxide cells both constants were a median 2% above those of a method in VASP, whose static constant erred by about 25% against measured oxides. That one was 1.6 to 1.8 times too high for five of nine films with much La or Zr, and only 0.4 to 0.6 of the four highest measured constants, those of Nb₂O₅, SrTa₂O₆, LaLuO₃ and a bismuth borate.", "electronic_dielectric_constant": 2.41, "static_dielectric_constant": 5.1, "mean_born_charges_e": {"Al": 2.68, "B": 2.19, "Ge": 3.22, "O": -1.63, "Si": 3.2}}, "notes_on_the_results": {"caution": ["In this cell, as last relaxed in r²SCAN+rVV10 by our DFT code, boron has only two neighbours within 2 Å at 1 of 4 sites. The learned potential's fast quench often leaves such atoms, which a real glass needn't have. In r²SCAN+rVV10, cells with them typically have a harmonic mode at 1,800 to 2,100 cm⁻¹, which cells without them lack."]}, "run_times": ["r²SCAN+rVV10 relaxation, perturbation theory with a field and Allen–Feldman sums in our DFT code (104 atoms): 547 s on 16 vCPUs (AMD EPYC)."]}